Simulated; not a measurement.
{"formula": "SrEuGeSe4", "space_group": "Ama2", "property": "Bader charges", "method": {"name": "r²SCAN+rVV10, with Bader's analysis of the density", "program": "our DFT code", "known_error": "In our tests on over 100 crystals, our DFT code's and VASP's mean charges of an element differed by 0.01 e in the median, and by about 0.3 e at most, in perchlorates, where our DFT code's match a calculation with all the electrons."}, "notes": ["Sites are numbered by element in the order of the structure's list, and are given only where an element's atoms differ by 0.05 e or more.", "A Bader charge is not an oxidation state: in a salt it's usually smaller, and in an alloy it also counts how the atoms share the space.", "Our own script averages the atoms' charges, and gives any maximum of the density on a bond between two like atoms of a non-metal or metalloid to those atoms.", "The remaining notes are on the crystal's structure and ground state.", "r²SCAN can make the volume of a compound of divalent Eu 5% too small.", "r²SCAN puts europium's filled 4f states too high, so the real gap may be much wider than r²SCAN's.", "r²SCAN+rVV10 can choose the wrong magnetic order, or give one to a crystal that really has none."], "caution": "The crystal's structure or ground state is in some doubt; see the notes after the results.", "values": {"mean_charges_e": {"Sr": 1.51, "Eu": 1.49, "Ge": 1.0, "Se": -1.0}, "charges_of_unlike_sites_e": {"Se1": -0.99, "Se2": -1.04, "Se3": -0.98}, "mean_basin_volumes_Å3": {"Sr": 19.3, "Eu": 22.2, "Ge": 15.1, "Se": 35.2}}, "structure": {"cell": {"a": 10.241, "b": 10.491, "c": 7.345}, "sites": [["Sr", "4a", 0, 0, 0], ["Eu", "4b", 0.25, 0.1967, 0.4468], ["Ge", "4b", 0.25, 0.2758, 0.9661], ["Se", "4b", 0.25, 0.0772, 0.8086], ["Se", "4b", 0.25, 0.4359, 0.7387], ["Se", "8c", 0.0595, 0.2823, 0.1486]], "relaxed_in": "r²SCAN+rVV10", "starting_structure": "a calculated one, made by putting other elements into a structure from the Materials Project or the Crystallography Open Database and relaxing it with the learned potential PET-OMat"}, "ground_state": {"method": "r²SCAN+rVV10", "program": "our DFT code", "energy_above_hull_meV_per_atom": 19, "magnetic_order": "antiferromagnetic", "kind_of_order_is_decided_in_this_method": false}, "notes_on_the_results": {"notes": ["The remaining notes are on the crystal's structure and ground state.", "The magnetic order is undecided, since the lowest states are too close to rank with confidence."]}, "run_times": {"this_property": ["Our DFT code, r²SCAN+rVV10 single point with Bader charges (28 atoms, 48 k-points, spin-polarised): 2.5 min on 16 vCPUs (Intel Xeon)."]}}